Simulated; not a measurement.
{"series": "surface segregation, as the crystal changes (dopant: S; its sublattice: anion sites; face: (10-10); cover: none)", "what_changes": "the crystal", "about": "These values are gathered from the members' own records, and the series may have further members that aren't given here. A pair of members is compared in the methods that have both. The methods disagree on it if two put it in opposite orders, each by more than any stated margin, and it's otherwise too close to tell if one is within that margin. Signs are counted likewise. A percentage is null where the mean size is within the margin. Agreement between methods doesn't show that they're right.", "quantities": [{"quantity": "the segregation energy from a deep layer to the lowest site in the outermost layer of the atoms that it replaces, with any cover left in place, in eV", "methods_and_checks": ["Plane-wave PAW DFT on slabs in the DFT code, with no zero-point terms. The structures were relaxed with r²SCAN+rVV10, and any other method is a single point on those. This sort of step missed our check against measurements. Against 6 measured segregation enthalpies on Si(001) and Ge(001), r²SCAN+rVV10 was off by 0.29 eV on average (53% of their mean size), and too low in 4. On the same structures the error was 0.30 eV (53%) in HSE06-D3(BJ), 0.26 eV (47%) in rev-vdW-DF2, 0.28 eV (51%) in RPBE. Of 9 differences over 0.3 eV between those cases, r²SCAN+rVV10 had the right sign in 8, and was off by 0.39 eV (72%) on average. The references are all one laboratory's, from growth that may not have reached equilibrium, and no compound was checked. RPBE has no dispersion term, so can put a state that dispersion binds, as it does a large adsorbed molecule, far too high. The methods' agreement is therefore also counted without it. "], "members": [{"member": "AlN", "note": "Its own record lists a doubt. Its deep reference's carrier lies at the surface, so the value depends on that depth.", "r²SCAN+rVV10": -3.26, "HSE06-D3(BJ)": -3.26, "rev-vdW-DF2": -3.08, "RPBE": -3.21}, {"member": "GaN", "note": "Its own record lists a doubt. Its deep reference's carrier is trapped far from the dopant, so the value depends on that depth.", "r²SCAN+rVV10": -2.76, "HSE06-D3(BJ)": -2.76, "rev-vdW-DF2": -2.62, "RPBE": -2.69}, {"member": "InN", "note": "Its own record lists a doubt. The program warned of one of its states in HSE06-D3(BJ).", "r²SCAN+rVV10": -1.56, "HSE06-D3(BJ)": -1.52, "rev-vdW-DF2": -1.49, "RPBE": -1.52}], "agreement": {"margin": 0.03, "all methods but RPBE": {"on_each_member's_sign": {"agree": 3, "disagree": 0}, "on_each_pair's_order": {"agree": 3, "disagree": 0}}, "all methods": {"on_each_member's_sign": {"agree": 3, "disagree": 0}, "on_each_pair's_order": {"agree": 3, "disagree": 0}}, "HSE06-D3(BJ) against r²SCAN+rVV10": {"on_each_member's_sign": {"agree": 3, "disagree": 0}, "on_each_pair's_order": {"agree": 3, "disagree": 0}, "mean_difference": 0.0133, "mean_absolute_difference_as_percent_of_the_mean_size": 0.5, "mean_absolute_difference_in_changes_between_members_as_percent_of_their_mean_size": 2.4}, "rev-vdW-DF2 against r²SCAN+rVV10": {"on_each_member's_sign": {"agree": 3, "disagree": 0}, "on_each_pair's_order": {"agree": 3, "disagree": 0}, "mean_difference": 0.13, "mean_absolute_difference_as_percent_of_the_mean_size": 5.1, "mean_absolute_difference_in_changes_between_members_as_percent_of_their_mean_size": 6.5}, "RPBE against r²SCAN+rVV10": {"on_each_member's_sign": {"agree": 3, "disagree": 0}, "on_each_pair's_order": {"agree": 3, "disagree": 0}, "mean_difference": 0.0533, "mean_absolute_difference_as_percent_of_the_mean_size": 2.1, "mean_absolute_difference_in_changes_between_members_as_percent_of_their_mean_size": 1.8}}}, {"quantity": "the segregation energy from a deep layer to the lowest site in the second outermost layer of the atoms that it replaces, with any cover left in place, in eV", "methods_and_checks": ["Plane-wave PAW DFT on slabs in the DFT code, with no zero-point terms. The structures were relaxed with r²SCAN+rVV10, and any other method is a single point on those. This sort of step missed our check against measurements. Against 6 measured segregation enthalpies on Si(001) and Ge(001), r²SCAN+rVV10 was off by 0.29 eV on average (53% of their mean size), and too low in 4. On the same structures the error was 0.30 eV (53%) in HSE06-D3(BJ), 0.26 eV (47%) in rev-vdW-DF2, 0.28 eV (51%) in RPBE. Of 9 differences over 0.3 eV between those cases, r²SCAN+rVV10 had the right sign in 8, and was off by 0.39 eV (72%) on average. The references are all one laboratory's, from growth that may not have reached equilibrium, and no compound was checked. RPBE has no dispersion term, so can put a state that dispersion binds, as it does a large adsorbed molecule, far too high. The methods' agreement is therefore also counted without it. "], "members": [{"member": "AlN", "note": "Its own record lists a doubt. Its deep reference's carrier lies at the surface, so the value depends on that depth.", "r²SCAN+rVV10": -1.03, "HSE06-D3(BJ)": -1.04, "rev-vdW-DF2": -0.92, "RPBE": -0.99}, {"member": "GaN", "note": "Its own record lists a doubt. Its deep reference's carrier is trapped far from the dopant, so the value depends on that depth.", "r²SCAN+rVV10": -0.84, "HSE06-D3(BJ)": -0.83, "rev-vdW-DF2": -0.75, "RPBE": -0.77}, {"member": "InN", "note": "Its own record lists a doubt. On a finer k-mesh, r²SCAN+rVV10 gives 0.23 eV. The program warned of one of its states in HSE06-D3(BJ).", "r²SCAN+rVV10": 0.08, "HSE06-D3(BJ)": 0.15, "rev-vdW-DF2": 0.13, "RPBE": 0.11}], "agreement": {"margin": 0.03, "all methods but RPBE": {"on_each_member's_sign": {"agree": 3, "disagree": 0}, "on_each_pair's_order": {"agree": 3, "disagree": 0}}, "all methods": {"on_each_member's_sign": {"agree": 3, "disagree": 0}, "on_each_pair's_order": {"agree": 3, "disagree": 0}}, "HSE06-D3(BJ) against r²SCAN+rVV10": {"on_each_member's_sign": {"agree": 3, "disagree": 0}, "on_each_pair's_order": {"agree": 3, "disagree": 0}, "mean_difference": 0.0233, "mean_absolute_difference_as_percent_of_the_mean_size": 4.6, "mean_absolute_difference_in_changes_between_members_as_percent_of_their_mean_size": 7.2}, "rev-vdW-DF2 against r²SCAN+rVV10": {"on_each_member's_sign": {"agree": 3, "disagree": 0}, "on_each_pair's_order": {"agree": 3, "disagree": 0}, "mean_difference": 0.0833, "mean_absolute_difference_as_percent_of_the_mean_size": 12.8, "mean_absolute_difference_in_changes_between_members_as_percent_of_their_mean_size": 5.4}, "RPBE against r²SCAN+rVV10": {"on_each_member's_sign": {"agree": 3, "disagree": 0}, "on_each_pair's_order": {"agree": 3, "disagree": 0}, "mean_difference": 0.0467, "mean_absolute_difference_as_percent_of_the_mean_size": 7.2, "mean_absolute_difference_in_changes_between_members_as_percent_of_their_mean_size": 3.6}}}]}